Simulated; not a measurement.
{"formula": "La6Au3N2", "space_group": "I4/mmm", "property": "Mössbauer parameters", "of": {"nucleus": "197Au"}, "method": {"name": "r²SCAN", "program": "dft", "known_error": "Those of linear gold(I) were 11 to 38% too small, and those of square-planar gold(III) up to 1.9 mm/s off, most of all where the measured one is near zero."}, "notes": ["Spin–orbit coupling is left out, which can move the gradients at and beside Au. In our tests it moved some heavy elements' by next to nothing, and Bi's in Bi₂Se₃ by over half.", "The line was fitted to shifts from −1.47 to +2.45 mm/s, so one outside that range may be further off."], "caution": "Some of these results are doubtful; see the notes after them.", "structure": {"cell": {"a": 4.943, "c": 24.357}, "sites": [["La", "4e", 0, 0, 0.299], ["La", "8g", 0, 0.5, 0.0841], ["Au", "2a", 0, 0, 0], ["Au", "4e", 0, 0, 0.1726], ["N", "4e", 0, 0, 0.3928]], "relaxed_in": "r²SCAN", "starting_structure": "a calculated one from the Alexandria database"}, "values": {"sites": {"Au1": {"isomer_shift_mm_per_s": null, "quadrupole_splitting_mm_per_s": -0.18}, "Au2": {"isomer_shift_mm_per_s": null, "quadrupole_splitting_mm_per_s": 2.82, "Vzz_1e21_V_per_m2": 26.6, "asymmetry": 0, "Vzz_axis": "along c (towards a neighbouring La)"}}}, "ground_state": {"method": "r²SCAN", "program": "dft", "energy_above_hull_meV_per_atom": 87, "magnetic_order": "none"}, "notes_on_the_results": {"notes": ["The parameters are for atoms at rest. Velocities are for the γ ray of 77.3 keV. The splitting has the sign of eQVzz, for the ground level's tabulated quadrupole moment Q of +547 mb (Stone, IAEA, INDC(NDS)-0833, 2021). A site's number counts its element's sites in the structure's order.", "At Au1 the isomer shift comes out as +7.52 mm/s.", "At Au1, a coarser mesh of k-points changes the quadrupole splitting by 0.11 mm/s.", "So its gradient, in 10²¹ V/m², isn't given as a value: Vzz = −1.66 along c and η = 0.", "At Au2 the isomer shift comes out as +6.85 mm/s.", "By Löwdin's projections in the DFT code, Au1's d orbitals hold 9.54 electrons, and dxy + dx²−y² − (dxz + dyz)/2 − dz² is +0.04, with z along the axis of Vzz; Au2's d orbitals hold 9.62 electrons, and dxy + dx²−y² − (dxz + dyz)/2 − dz² is +0.02, with z along the axis of Vzz. These counts move charge from anions to cations, so they compare only between sites with like neighbours, and to about 0.03 electron. A positive imbalance makes Vzz more positive, but uneven p orbitals, which aren't counted, often outweigh it.", "The isomer shift is against a source in Pt, from the density at the nucleus by a straight line that is fitted to the measured shifts of 12 sites. It misses those by nearly a fifth of their range, so the shift isn't given as a value."]}, "run_times": {"this_property": ["r²SCAN single point with electric field gradients (11 atoms, 675 k-points): 82 s on 4 vCPUs (Intel Xeon).", "r²SCAN single point with electric field gradients on a coarser k-mesh as a check (11 atoms, 288 k-points): 72 s on 4 vCPUs (Intel Xeon).", "r²SCAN single point (11 atoms, 288 k-points): 30 s on 4 vCPUs (AMD EPYC).", "Together these used 12 vCPU-minutes."]}}